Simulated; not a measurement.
{"formula": "DyRh3B2", "space_group": "P6/mmm", "property": "surface energy and work function", "of": {"face": "(1 0 -1 0)", "terminations": ["DyRh, with B at 1.55 Å beneath it as cut", "B, with 2 Rh at 0.78 Å beneath it as cut"]}, "method": {"name": "r²SCAN on a slab", "program": "our DFT code", "known_error": "In our r²SCAN tests, work functions were 0.2 eV too low on average and up to 0.7 (37 faces of 16 crystals), and five elements' mean surface energies within 21% of measurement; compounds' are untested."}, "notes": ["The surface stress is rough: in our test on one face of a metal, it went from 0.8 to 1.9 N/m with the mesh and the thickness.", "The cut breaks 23.9 Dy–Rh (3.11 Å), 17.9 Dy–B (3.11 Å), 11.9 Rh–B (2.20 Å) and 11.9 Rh–Rh (2.69 Å) bonds per nm², for the two new faces together.", "The slab's two sides differ, so its energy and stress are their means, and any pair of numbers is in the order of the terminations.", "The slab is bare and stoichiometric. A learned potential (PET-OMat) chose its cut and starting positions, from which r²SCAN relaxed it, with its middle held. A reconstruction may have been missed, and no other thickness was tried.", "The remaining notes are on the crystal's structure and ground state.", "Dy is calculated as trivalent, with its 4f electrons held in the core, so their moment and levels are left out. Its PAW file is pslibrary's, regenerated with an added f projector that was set by agreement with VASP."], "values": {"mean_surface_energy_J_per_m2": 2.14, "work_function_eV": [4.27, 5.27], "mean_tensile_surface_stress_averaged_over_directions_N_per_m": 0.7, "outer_atoms_move_out_from_slab_middle_A": [{"Dy": -0.28, "Rh": 0.05}, {"B": -0.47}]}, "structure": {"cell": {"a": 5.385, "c": 3.112}, "sites": [["Dy", "1a", 0, 0, 0], ["Rh", "3g", 0.5, 0, 0.5], ["B", "2c", "1/3", "2/3", 0]], "relaxed_in": "r²SCAN", "starting_structure": "a calculated one from the Materials Project", "slab": {"atoms": 18, "thickness_A": 14.0, "surface_cell": {"a": 3.11, "b": 5.39, "gamma": 90.0}}}, "ground_state": {"method": "r²SCAN", "program": "our DFT code", "energy_above_hull_meV_per_atom": 0, "magnetic_order_without_4f_moments": "none"}, "run_times": {"this_property": ["The learned potential PET-OMat, first guess at the structure, which DFT may not use (6 atoms): 9 s on 4 vCPUs (AMD EPYC).", "The learned potential PET-OMat, screening and relaxations of candidate slabs, 3 runs (at most 112 atoms): from 33 s (1 face) to 2.9 min (11 faces) on 16 vCPUs (Intel Xeon), summing to 4.6 min.", "Our DFT code, r²SCAN relaxation in a fixed cell, 6 runs (cell with vacuum): from 22 s (18 atoms, 84 k-points, 4 steps) to 1.9 min (72 atoms, 20 k-points, 7 steps) on 16 vCPUs (AMD EPYC), summing to 7.6 min.", "Our DFT code, r²SCAN single point, 8 runs: from 21 s (12 atoms, 1,386 k-points) to 2.5 min (60 atoms, 66 k-points, cell with vacuum) on 16 vCPUs (AMD EPYC), summing to 10 min.", "Our DFT code, r²SCAN single point, 2 runs (6 atoms): 46 s (2,592 k-points) and 49 s (2,772 k-points) on 4 vCPUs (AMD EPYC).", "Together these used 6.1 vCPU-hours.", "These runs were for 6 cuts of its faces together."]}}